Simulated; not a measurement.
{"formula": "MgGeO3", "space_group": "Pbca", "property": "point defect", "of": {"defect": "interstitial H"}, "method": {"name": "HSE06 supercell at one k-point, with the atoms held where r²SCAN left them after a search in PBEsol, and corrected for its size", "program": "VASP 6.6.1, with our DFT code for the band gap and the permittivities, and pydefect 0.10.1 for the correction", "known_error": "Hydrogen's levels were 0.09 eV from measured ones on average in eight semiconductors, though in wide gaps it came out deep where a shallow state is also seen."}, "notes": ["Charges from +1 to −1 were calculated, in a supercell of 160 atoms whose images lie 10.4 Å apart. There, at one mean-value k-point, away from Γ, VASP relaxed eleven defect structures with PBEsol, and then, with r²SCAN, the best at each charge that the defect held. A relaxation stops, often at its first step in the second functional, once it is predicted to gain under 4 meV more in the first or 8 meV in the second, and that gain is counted. One that runs out of steps may have up to 50 meV left. The size correction (after Kumagai and Oba) uses a static permittivity of 7.6 to 8.0 by axis.", "Only its likeliest places were calculated, so a lower one may have been missed. Only the nearest neighbours are listed, so longer bonds may be left out.", "The remaining notes are on the crystal's structure and ground state.", "A real form can lie above another if it is made at high pressure or temperature. DFT can also misrank two forms, as r²SCAN puts rutile above anatase, and hcp Co above bcc.", "The gap in r²SCAN is typically 20 to 30% too narrow, by our tests."], "caution": "Some of these results are doubtful; see the notes after them.", "structure": {"cell": {"a": 5.344, "b": 18.852, "c": 8.947}, "sites": [["Mg", "8c", 0.1506, 0.1233, 0.1569], ["Mg", "8c", 0.1583, 0.1222, 0.5115], ["Ge", "8c", 0.0406, 0.7293, 0.6547], ["Ge", "8c", 0.1939, 0.0278, 0.8398], ["O", "8c", 0.0195, 0.6791, 0.1596], ["O", "8c", 0.0335, 0.6871, 0.4853], ["O", "8c", 0.1283, 0.5557, 0.678], ["O", "8c", 0.1616, 0.1931, 0.7085], ["O", "8c", 0.1696, 0.5696, 0.988], ["O", "8c", 0.184, 0.5647, 0.3379]], "relaxed_in": "r²SCAN", "starting_structure": "a calculated one from the Materials Project"}, "values": {"host_band_gap_eV": 4.99, "stable_charges": [1, -1], "transition_levels": [{"charges": "+1/-1", "above_valence_band_eV": 4.31, "below_conduction_band_eV": 0.68}]}, "ground_state": {"method": "r²SCAN", "program": "our DFT code", "energy_above_hull_meV_per_atom": 6, "magnetic_order": "none"}, "notes_on_the_results": {"notes": ["VASP then ran HSE06 on three of the defect's structures and on the perfect cell, with the atoms held. Those are the states that were stable in r²SCAN or might become so, and the hybrid hasn't tested any other charge. The valence-band top is the perfect cell's highest level, moved by r²SCAN's step from its k-point to the true top, and the gap of 5.0 eV is HSE06's by our DFT code.", "As the Fermi level rises through the gap, the defect's charge goes from +1 to −1. (+1/−1) lies 4.31 eV above the valence-band top and 0.68 eV below the conduction-band bottom. It takes more than one electron at once (negative U), and there the charge 0 lies 0.59 eV higher by a hydrogen-like estimate.", "Counting from the valence-band top, the study from r²SCAN's energies, in the same gap, has (+1/−1) at 4.22 eV.", "At a charge of +1, it has 1 O at 1.02 Å. At a charge of −1, it has 1 Ge at 1.55 Å.", "HSE06 often makes so wide a gap too narrow, by a few tenths of an eV or, in the widest, by over 2 eV, so levels may lie further from one edge or both than is given, and one just inside the true gap may be missed.", "The remaining notes are on the crystal's structure and ground state.", "The crystal lies 6 meV per atom above another structure of this formula, a measured one (COD 9000963) in space group C2/c."]}, "run_times": {"this_property": ["Our DFT code, r²SCAN single point (80 atoms, 12 k-points): 13 s on 16 vCPUs (AMD EPYC).", "Our DFT code, HSE06 single point (80 atoms, 8 k-points): 3.9 min on 32 vCPUs (AMD EPYC).", "Our DFT code, r²SCAN single point with band energies (80 atoms, 24 k-points, bands at 4 k-points): 32 s on 16 vCPUs (AMD EPYC).", "Our DFT code, r²SCAN DFPT Γ-point phonons, permittivity and Born charges with their ground state (80 atoms, 12 k-points, further k-points of its own for the field's response): 18 min on 16 vCPUs (Intel Xeon).", "pydefect, finite-size charge corrections, 20 runs: 2 to 5 s each on 4 vCPUs, summing to 58 s.", "Its runs, timed or not, include those on the perfect crystal, and the semilocal search for the defect's structures."]}}